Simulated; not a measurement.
{"formula": "Nb5Pt3O", "space_group": "P6_3/mcm", "property": "plasma frequency and Fermi velocity", "method": {"name": "r²SCAN", "program": "The DFT code and BoltzTraP2 26.3.1", "known_error": "In our tests on 28 metals, its plasma frequencies missed the measured ones by 13% in the median and were mostly too high, most of all in the magnets Fe and FeSn, at 1.7 and 2.6 times the measured."}, "notes": ["BoltzTraP2 interpolated the bands from 1064 irreducible k-points. The sums over the Fermi surface are at 300 K, without spin–orbit coupling. The plasma frequency is Drude's, unscreened. All electrons are taken to have one mean free path λ, which isn't calculated. Correlations that make electrons heavier are left out."], "structure": {"cell": {"a": 7.997, "c": 5.035}, "sites": [["Nb", "4d", "1/3", "2/3", 0], ["Nb", "6g", 0.237, 0, 0.25], ["Pt", "6g", 0.5957, 0, 0.25], ["O", "2b", 0, 0, 0]], "relaxed_in": "r²SCAN", "starting_structure": "a calculated one from the Materials Project"}, "values": {"plasma_frequency_eV": 2.84, "rms_fermi_velocity_1e5_m_per_s": 2.57, "resistivity_times_mean_free_path_1e-16_ohm_m2": 19.1, "lowest_plasma_frequency_eV": 1.97, "highest_plasma_frequency_eV": 4.05, "resistivity_times_mean_free_path_along_best_axis_1e-16_ohm_m2": 11.6, "resistivity_times_mean_free_path_along_worst_axis_1e-16_ohm_m2": 28.2}, "ground_state": {"method": "r²SCAN", "program": "dft", "energy_above_hull_meV_per_atom": 26, "magnetic_order": "none"}, "notes_on_the_results": {"notes": ["The plasma frequency is 1.97 eV in the ab plane and 4.05 along c, with a root mean square of 2.84.", "The resistivity times λ is 28.2 × 10⁻¹⁶ Ω m² in the ab plane and 11.6 along c, with a harmonic mean of 19.1."]}, "run_times": {"this_property": ["r²SCAN single point with band energies, 10 runs (18 atoms, 200 k-points): from 9 s (bands at 35 k-points) to 40 s (bands at 532 k-points) on 16 vCPUs (AMD EPYC), summing to 4.2 min.", "BoltzTraP2, band interpolation and Boltzmann transport, 5 runs (18 atoms): from 4 s (9 bands, 35 irreducible k-points) to 14 s (11 bands, 1,064 irreducible k-points) on 4 vCPUs (Intel Xeon), summing to 33 s.", "Together these used 69 vCPU-minutes."]}}